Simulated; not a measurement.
{"formula": "CaZn3O4", "space_group": "Cm", "property": "point defect", "of": {"defect": "N on O's site", "site": ["O", "2a", 0.3087, 0, 0.2922]}, "method": {"name": "r²SCAN supercell at one k-point, searched from several starting structures in PBEsol, relaxed in VASP, given its energies by single points in our DFT code, corrected for its size, and set against HSE06's band edges", "program": "VASP 6.6.1 for the supercells' structures, with our DFT code for their energies, our DFT code for the band edges and the permittivity, and pydefect 0.10.1 for the correction", "known_error": "Twenty-four acceptors' levels were 0.26 eV from measured ones on average, and mostly too deep; formation energies were 0.5 eV off for Schottky and Frenkel pairs, nearly all in halides, and a like calculation of neutral oxygen vacancies was 0.8 eV off. All those tests but the oxygen vacancies' had VASP's energies for the supercells, and not our DFT code's. The cells weren't relaxed again in our DFT code, which would usually change the energies only slightly. A capture's relaxation and emission peak are more sensitive to that."}, "notes": ["The remaining notes are on the crystal's structure and ground state.", "The gap of an oxide of Zn, Cd, In or tetravalent Sn in r²SCAN is often half the real one."], "caution": "Some of these results are doubtful; see the notes after them.", "values": {"host_band_gap_eV": 3.02, "stable_charges": null, "transition_levels": [{"charges": "+3/0", "above_valence_band_eV": null, "below_conduction_band_eV": null}, {"charges": "0/-1", "above_valence_band_eV": 1.76, "below_conduction_band_eV": 1.26}], "formation_energy_with_fermi_level_at_valence_band_top_eV": {"+3": null, "+2": null, "0": 2.31, "-1": 4.07}, "formation_energy_with_fermi_level_in_mid_gap_eV": 2.31, "growth_for_these_energies": {"favours_the_defect": "most", "chemical_potentials_from_elements_at_0_K_eV": {"N": -1.03, "O": -3.27}, "in_equilibrium_with": ["the phases into which the crystal would decompose, in its place", "N₂ gas at 1000 K and 1 bar", "elemental Zn", "solid ZnO from the Materials Project"]}, "unpaired_electrons": {"+3": null, "0": 1, "-1": 0}, "capture_of_a_carrier": {"charge_before": -1, "captures": "hole", "zero_phonon_line_eV": 1.76, "relaxation_energy_eV": null, "mean_phonon_energy_meV": null, "huang_rhys_factor": null, "classical_barrier_to_nonradiative_capture_eV": null, "emission_peak_if_radiative_eV": null, "emission_width_at_300_K_eV": null}}, "structure": {"cell": {"a": 12.103, "b": 3.374, "c": 5.784, "beta": 117.89}, "sites": [["Ca", "2a", 0, 0, 0], ["Zn", "2a", 0.2402, 0, 0.8913], ["Zn", "2a", 0.5006, 0, 0.4877], ["Zn", "2a", 0.7557, 0, 0.4133], ["O", "2a", 0.0552, 0, 0.6887], ["O", "2a", 0.3087, 0, 0.2922], ["O", "2a", 0.5742, 0, 0.2545], ["O", "2a", 0.7935, 0, 0.7895]], "relaxed_in": "r²SCAN", "starting_structure": "a calculated one from the Alexandria database"}, "ground_state": {"method": "r²SCAN", "program": "our DFT code", "energy_above_hull_meV_per_atom": 100, "magnetic_order": "none"}, "notes_on_the_results": {"notes": ["Charges from +3 to −1 were calculated, in a supercell of 72 atoms whose images lie 10.1 Å apart. There, at one mean-value k-point, away from Γ, VASP relaxed 21 defect structures with PBEsol, and then, with r²SCAN, the best at each charge that the defect held. A relaxation stops, often at its first step in the second functional, once it is predicted to gain under 4 meV more in the first or 8 meV in the second, and that gain is counted. One that runs out of steps may have up to 50 meV left. The size correction (after Kumagai and Oba) uses a static permittivity of 8.8 to 9.5 by axis. Of three sites it is on the one that is lowest at a charge of −1, by 0.70 and 1.49 eV in PBEsol. Its other charges were started only there, and on another site its levels may differ. Of the four sites that O has, only three were calculated.", "Aligned by the mean electrostatic potential, HSE06's valence-band top lies 0.85 eV below r²SCAN's, and its conduction-band bottom 0.36 eV above r²SCAN's, whose gap is 1.81 eV with the supercell's settings. Unless it is said below, a deep level stays put while those edges move, so its depth changes by that edge's shift.", "The formation energies and levels are from single points in our DFT code with r²SCAN, at the same k-point, on the structures that VASP relaxed: the perfect cell's and the defect's at charges of +3, +2, +1, 0 and −1, and also as the trapped hole distorts it. The elements' energies are our DFT code's too, as the chemical potentials are. The structures, the spins, the orbitals that decide which states count and the relaxation that follows a capture are VASP's. So are r²SCAN's own gap and band edges above, and the energy by which the perfect crystal traps a carrier, which therefore compares only roughly with the energies here.", "A charge between +3 and 0 may be stable too.", "At a charge of −1, it has 4 Zn at 1.97 Å, where O had 4 Zn at 2.05 Å. At a charge of 0, with one unpaired electron and 55% of the atoms' spin on one N, it has 4 Zn at 2.02 to 2.08 Å, where O had 4 Zn at 2.05 Å. At a charge of +3, with two unpaired electrons and 85% of the atoms' spin on one N and one O, it has 1 O at 1.27 Å and 1 Zn at 2.09 Å, where O had 4 Zn at 2.05 Å (of which 3 Zn are now 2.40 to 3.67 Å away), and lies 1.1 Å off the site, and one O atom has moved 1.0 Å towards the defect's site.", "These energies put the crystal 100 meV per atom above its competing phases of other formulas, so it is taken as level with them, which narrows the chemical potentials' range or fixes them.", "At a charge of −1 the defect can capture a hole from the valence-band top, which frees 1.76 eV. The energy that the atoms then give to phonons is uncertain, since before they move the captured carrier may lie partly in a band, so it isn't given, and nor is what follows from it. Any error in HSE06's gap passes into these energies. The hole is taken from its band's edge, though by this method it first traps itself in this crystal, by 0.20 eV, which would lower the zero-phonon line by as much.", "This method gives each carrier all of its band edge's move from r²SCAN to HSE06, or none of it, though a carrier may really take a part. Carriers that several atoms near the defect share are given none, which may leave the calculated state too low at a charge of +1 and 0. So the energy at a charge of +1 turns on that, and isn't settled.", "N₂ and O₂ are taken as no richer than at 1000 K and 1 bar, and all else is at 0 K. With the Fermi level near enough to the valence-band top its energy is below zero, so it would form until it had pushed the Fermi level back. No growth is in equilibrium with so unstable a crystal. Its own atoms' chemical potentials are on average 0.10 eV higher than those that are used, and one element's may be many times that, which would shift the formation energies, but not the levels.", "The size correction reaches 1.8 eV, so the energy at a charge of +3 is less sure. Each charge's spin was chosen at a k-point that splits degenerate levels, and in PBEsol unless another came close there, so a higher one may be the true one. Only the nearest neighbours are listed, so longer bonds may be left out. HSE06 often makes so wide a gap too narrow, by a few tenths of an eV or, in the widest, by over 2 eV, so levels may lie further from one edge or both than is given, and one just inside the true gap may be missed. The edges' error also passes into the formation energies of charged states, and of those with a shallow or localised carrier.", "With two or more holes, this defect may have a lower structure than the search found, since the atoms around it can then bond or move in more ways than were tried. So the values that this is likeliest to change aren't given, and the others are for the structures that were found.", "The remaining notes are on the crystal's structure and ground state.", "Learned potentials relaxed some other structures of this formula and put them higher, and DFT didn't calculate them, so one may still be lower."]}, "run_times": {"this_property": ["Our DFT code, r²SCAN single point (8 atoms, 96 k-points): 8 s on 4 vCPUs (AMD EPYC).", "Our DFT code, HSE06 single point with band energies (8 atoms, 108 k-points, bands at 1 k-point): 39 s on 16 vCPUs (AMD EPYC).", "Our DFT code, r²SCAN single point with band energies (8 atoms, 225 k-points, bands at 4 k-points): 11 s on 4 vCPUs (AMD EPYC).", "Our DFT code, r²SCAN DFPT Γ-point phonons, permittivity and Born charges with their ground state (8 atoms, 135 k-points, further k-points of its own for the field's response): 37 s on 16 vCPUs (AMD EPYC).", "pydefect, finite-size charge corrections, 31 runs: 2 to 3 s each on 4 vCPUs, summing to 69 s.", "Our DFT code, r²SCAN single point, 7 runs (72 atoms, 1 k-point): from 38 s (charged cell) to 96 s (spin-polarised, charged cell) on 4 vCPUs (Intel Xeon), summing to 7.8 min.", "Our DFT code, r²SCAN single point with band energies (8 atoms, 225 k-points, bands at 19 k-points): 28 s on 4 vCPUs (Intel Xeon).", "Its runs, timed or not, include those on the perfect crystal, and any on an element, but not those behind its hull of competing phases."]}}